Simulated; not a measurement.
{"formula": "Y3Zn2Al", "space_group": "P4/mmm", "property": "Bader charges", "method": {"name": "r²SCAN, with Bader's analysis of the density", "program": "our DFT code", "known_error": "In our tests on over 100 crystals, our DFT code's and VASP's mean charges of an element differed by 0.01 e in the median, and by about 0.3 e at most, in perchlorates, where our DFT code's match a calculation with all the electrons."}, "notes": ["Sites are numbered by element in the order of the structure's list, and are given only where an element's atoms differ by 0.05 e or more.", "A Bader charge is not an oxidation state: in a salt it's usually smaller, and in an alloy it also counts how the atoms share the space.", "Our own script averages the atoms' charges, and gives any maximum of the density on a bond between two like atoms of a non-metal or metalloid to those atoms.", "Electrons between the atoms, as in an electride, count as an atom's unless the density has a maximum there."], "values": {"mean_charges_e": {"Y": 1.44, "Zn": -1.43, "Al": -1.46}, "charges_of_unlike_sites_e": {"Y1": 1.47, "Y2": 1.42}, "mean_basin_volumes_Å3": {"Y": 17.6, "Zn": 27.2, "Al": 30.2}}, "structure": {"cell": {"a": 3.559, "c": 10.846}, "sites": [["Y", "1a", 0, 0, 0], ["Y", "2g", 0, 0, 0.328], ["Zn", "2h", 0.5, 0.5, 0.163], ["Al", "1d", 0.5, 0.5, 0.5]], "relaxed_in": "r²SCAN", "starting_structure": "a calculated one from the Alexandria database"}, "ground_state": {"method": "r²SCAN", "program": "our DFT code", "energy_above_hull_meV_per_atom": 6, "magnetic_order": "none"}, "run_times": {"this_property": ["Our DFT code, r²SCAN single point with Bader charges (6 atoms, 600 k-points): 9 s on 4 vCPUs (AMD EPYC)."]}}